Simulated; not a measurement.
{"formula": "MgIn4Bi", "space_group": "Cmcm", "property": "plasma frequency and Fermi velocity", "method": {"name": "r²SCAN", "program": "The DFT code and BoltzTraP2 26.3.1", "known_error": "In our tests on 28 metals, its plasma frequencies missed the measured ones by 13% in the median and were mostly too high, most of all in the magnets Fe and FeSn, at 1.7 and 2.6 times the measured."}, "notes": ["BoltzTraP2 interpolated the bands from 2020 irreducible k-points. The sums over the Fermi surface are at 300 K, without spin–orbit coupling. The plasma frequency is Drude's, unscreened. All electrons are taken to have one mean free path λ, which isn't calculated. Correlations that make electrons heavier are left out."], "values": {"plasma_frequency_eV": 5.6, "rms_fermi_velocity_1e5_m_per_s": 8.61, "resistivity_times_mean_free_path_1e-16_ohm_m2": 14.7, "lowest_plasma_frequency_eV": 5.0, "highest_plasma_frequency_eV": 5.99, "resistivity_times_mean_free_path_along_best_axis_1e-16_ohm_m2": 13.2, "resistivity_times_mean_free_path_along_worst_axis_1e-16_ohm_m2": 18.2}, "structure": {"cell": {"a": 6.217, "b": 20.383, "c": 5.129}, "sites": [["Mg", "4c", 0, 0.157, 0.25], ["In", "8g", 0.2396, 0.9544, 0.25], ["In", "8g", 0.2471, 0.2953, 0.25], ["Bi", "4c", 0, 0.6074, 0.25]], "relaxed_in": "r²SCAN", "starting_structure": "a calculated one from the Alexandria database"}, "ground_state": {"method": "r²SCAN", "program": "dft", "energy_above_hull_meV_per_atom": 116, "magnetic_order": "none"}, "notes_on_the_results": {"notes": ["The plasma frequency is 5.99 eV along a, 5.76 along c and 5.00 along b, with a root mean square of 5.60. On their own k-mesh, these sums have 0.44 states per eV and atom at the Fermi level.", "The resistivity times λ is 13.2 × 10⁻¹⁶ Ω m² along c, 13.6 along a and 18.2 along b, with a harmonic mean of 14.7."]}, "run_times": {"this_property": ["r²SCAN single point with band energies, 10 runs (12 atoms, 128 k-points): from 5 s (bands at 51 k-points) to 1.9 min (bands at 1,010 k-points) on 16 vCPUs, summing to 6.7 min.", "BoltzTraP2, band interpolation and Boltzmann transport, 5 runs (12 atoms): from 6 s (9 bands, 51 irreducible k-points) to 27 s (10 bands, 2,020 irreducible k-points) on 4 vCPUs (Intel Xeon), summing to 66 s.", "Together these used 1.9 vCPU-hours."]}}